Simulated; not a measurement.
{"formula": "AgAu", "space_group": "Pmmn", "property": "electric field gradients and quadrupole couplings", "method": {"name": "r²SCAN", "program": "dft", "known_error": "These runs use's own PAW data, which differ from the ground state's."}, "notes": ["The gradients are for atoms at rest. Vzz is the tensor's principal value of largest size. A coupling is the size of eQVzz/h, for the isotope's tabulated quadrupole moment Q (Stone, IAEA, INDC(NDS)-0833, 2021).", "Spin–orbit coupling is left out, which can move the gradients at and beside Au. In our tests it moved some heavy elements' by next to nothing, and Bi's in Bi₂Se₃ by over half."], "caution": "Some of these results are doubtful; see the notes after them.", "values": {"sites": {"Ag": {"Vzz_1e21_V_per_m2": -2.73, "asymmetry": 0.56}, "Au": {"Vzz_1e21_V_per_m2": 4.86, "asymmetry": 0.65, "Vzz_axis": "along c", "isotope": "197Au", "quadrupole_coupling_size_MHz": 64.2, "highest_NQR_line_MHz": 34.3}}}, "structure": {"origin_choice": 2, "cell": {"a": 2.884, "b": 4.806, "c": 5.027}, "sites": [["Ag", "2a", 0.25, 0.25, 0.0866], ["Au", "2b", 0.25, 0.75, 0.4113]], "relaxed_in": "r²SCAN", "starting_structure": "a calculated one from the Alexandria database"}, "ground_state": {"method": "r²SCAN", "program": "dft", "energy_above_hull_meV_per_atom": 26, "magnetic_order": "none"}, "notes_on_the_results": {"notes": ["By Löwdin's projections in the DFT code, Au's d orbitals hold 9.79 electrons, and dxy + dx²−y² − (dxz + dyz)/2 − dz² is −0.01, with z along the axis of Vzz. These counts move charge from anions to cations, so they compare only between sites with like neighbours, and to about 0.03 electron. A positive imbalance makes Vzz more positive, but uneven p orbitals, which aren't counted, often outweigh it.", "The gradient at Au is less sure than the known error says. Those of linear gold(I) were 11 to 38% too small, and those of square-planar gold(III) up to 1.9 mm/s off, most of all where the measured one is near zero.", "At Ag, a coarser mesh of k-points may change the gradient by up to a quarter, or by 0.04 × 10²¹ V/m² where it is small.", "The remaining notes are on the crystal's structure and ground state.", "The crystal lies 26 meV per atom above another structure of this formula, one built by analogy with a form of CuAu, in space group P4/mmm."]}, "run_times": {"this_property": ["r²SCAN single point with electric field gradients (4 atoms, 14,280 k-points): 43 s on 16 vCPUs (Intel Xeon).", "r²SCAN single point with electric field gradients on a coarser k-mesh as a check (4 atoms, 5,544 k-points): 98 s on 4 vCPUs (Intel Xeon).", "r²SCAN single point (4 atoms, 3,000 k-points): 64 s on 4 vCPUs (Intel Xeon).", "Together these used 22 vCPU-minutes."]}}